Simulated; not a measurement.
{"formula": "YCo3B2", "space_group": "P6/mmm", "property": "relaxed structure and ground state", "method": {"name": "PBEsol", "program": "dft", "in_general": "The crystal is relaxed with density functional theory in a plane-wave PAW code, using PBEsol, a GGA functional, with spin. DFT starts from a learned potential's guess (PET-MAD or PET-OMat) where that lies near the starting structure, and from the starting structure too where the guess goes far. A few collinear magnetic orders are tried wherever a moment survives, and the relaxation keeps the starting symmetry unless such an order lowers it. All this is at 0 K, for perfectly ordered crystals, without zero-point energy, spin–orbit coupling, a Hubbard U or long-range dispersion forces."}, "structure": {"cell": {"a": 4.949, "c": 2.978}, "sites": [["Y", "1a", 0, 0, 0], ["Co", "3g", 0.5, 0, 0.5], ["B", "2c", "1/3", "2/3", 0]], "relaxed_in": "PBEsol", "starting_structure": "a measured one from the Crystallography Open Database", "before_relaxation": {"space_group": "P6/mmm", "cell": {"a": 5.051, "c": 3.035}, "sites": [["Y", "1a", 0, 0, 0], ["Co", "3g", 0.5, 0, 0.5], ["B", "2c", "1/3", "2/3", 0]]}}, "values": {"volume_Å3_per_atom": 10.52, "density_g_per_cm3": 7.56, "formation_energy_eV_per_atom": -0.558, "band_gap_eV": 0.0, "magnetic_order": "none"}, "measured": ["Measured at an unlisted temperature: a = 5.051 Å and c = 3.035 Å (Ido et al., Journal of Applied Physics, 1994; COD 1510628). The relaxed volume is 5.8% smaller."], "notes_on_the_results": {"notes": ["Relaxed YCo₃B₂: space group P6/mmm, 6 atoms in the primitive cell, 10.52 Å³ per atom, 7.56 g/cm³", "Neighbours: Y has 6 B at 2.86 Å, 12 Co at 2.89 Å and 2 Y at 2.98 Å. Co has 4 B at 2.06 Å, 4 Co at 2.47 Å and 4 Y at 2.89 Å. B has 6 Co at 2.06 Å and 3 Y at 2.86 Å [BCo₆Y₃ tricapped trigonal prism].", "Formation energy: −0.558 eV per atom, from hcp Y (space group P6_3/mmc), ferromagnetic hcp Co (space group P6_3/mmc) and α-rhombohedral B (space group R-3m).", "Magnetism: no moments. No lower state came from starting with parallel or opposed spins.", "Band gap (PBEsol): none, so it is a metal. The density of states at the Fermi level, averaged over about 0.1 eV, is 0.49 per eV per atom."]}, "run_times": {"this_calculation": ["PBEsol single point, 12 runs: from 4 s (6 atoms, 576 k-points, light settings) to 22 s (12 atoms, 288 k-points, spin-polarised, light settings) on 4 vCPUs, summing to 1.8 min.", "PBEsol relaxation, 2 runs (6 atoms): 7 s (768 k-points, 7 steps) and 8 s (1,700 k-points, 4 steps) on 4 vCPUs (AMD EPYC).", "PBEsol single point with band energies (6 atoms, 832 k-points, bands at 272 k-points): 6 s on 4 vCPUs (AMD EPYC).", "Together these used 8.5 vCPU-minutes."]}}